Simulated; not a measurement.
{"formula": "SrMg6Ga4", "space_group": "P-6m2", "property": "orbital make-up of the electronic states", "method": {"name": "r²SCAN, with Löwdin's projections of the states", "program": "our DFT code", "known_error": "In our tests on 61 crystals, our DFT code and VASP agreed within 0.05 eV on a centre and 1 point on a share nine times in ten, but another choice of orbitals often changes a share by 10 to 60% of itself, and typically moves a centre by 0.1 eV, or by 0.3 for an early metal's d and 0.7 for a metal's p."}, "notes": ["Our DFT code projects the states on free atoms' orbitals, made orthogonal by Löwdin's method, and our own script averages over energy, so counts and shares are approximate.", "A shell's centre is the mean energy of the middle 80% of its filled states, over all its element's atoms, and its marks are the means around their 10% and 90% points. Its count includes its share of the bonds, so a formally empty shell has one too.", "Energies are from the Fermi level, and states are counted down to −17 eV. A shell may have gaps between its marks, so its centre is a mean and needn't be a level. Weight in a distant band can pull a mark far out, and the centre too.", "Densities of states are of both spins, and are converged to about 5%, except beside narrow peaks and in dips. Those at the Fermi level are averaged over about 0.1 eV, so beside a steep edge they take in its tail.", "The rest of the states lies in shells that aren't named, such as most elements' outer s, or in no orbital, as between the atoms. Most metals' empty p shells aren't projected on, so their neighbours' counts and shares take in part of that weight.", "The empty d shell of Sr is projected on for the shares, and not for the counts.", "The d shell of Sr is wide enough to take in part of the neighbours' states, so its weight at the Fermi level can be too high."], "values": {"filled_shells": {"Ga 4s": {"electrons_per_atom": 1.6, "centre_eV": -6.34, "lower_mark_eV": -8.5, "upper_mark_eV": -2.5}, "Ga 4p": {"electrons_per_atom": 3.4, "centre_eV": -2.33, "lower_mark_eV": -5.3, "upper_mark_eV": -0.6}}, "states_at_the_fermi_level_per_eV_per_atom": 0.29, "mean_states_per_eV_per_atom_in_ranges_from_the_fermi_level": {"−1.5 to 0 eV": 0.37, "−0.3 to 0 eV": 0.32, "0 to 0.3 eV": 0.26, "0 to 1.5 eV": 0.36}, "shares_at_the_fermi_level_percent": {"Ga 4p": 60, "Sr 4d": 12, "Ga 4s": 7, "the rest": 21}, "states_at_the_fermi_level_per_eV_per_atom_of_its_element": {"Sr 4d": 0.38, "Ga 4s": 0.058, "Ga 4p": 0.48}}, "structure": {"cell": {"a": 7.884, "c": 4.44}, "sites": [["Sr", "1a", 0, 0, 0], ["Mg", "3j", 0.5326, 0.4674, 0], ["Mg", "3k", 0.2056, 0.7944, 0.5], ["Ga", "1c", "1/3", "2/3", 0], ["Ga", "3k", 0.7931, 0.2069, 0.5]], "relaxed_in": "r²SCAN", "starting_structure": "a calculated one from the Alexandria database"}, "ground_state": {"method": "r²SCAN", "program": "our DFT code", "energy_above_hull_meV_per_atom": 21, "magnetic_order": "none"}, "notes_on_the_results": {"notes": ["Within 1.5 eV of the Fermi level the density of states, per eV and atom and averaged over about 0.1 eV, is highest (0.52) at −1.25 eV. It stays above half of that from −2.93 to +0.18 eV, which reaches beyond those 1.5 eV. Within 1.5 eV of the Fermi level it is lowest (0.25) at +0.25 eV."]}, "run_times": {"this_property": ["Our DFT code, r²SCAN single point with density of states, 2 runs (11 atoms, 200 k-points, 1,500-point k-mesh for the density of states): 24 to 26 s each on 16 vCPUs (AMD EPYC).", "Of these, the runs added for the analysis of the shells (methods run: r²SCAN) used 6.9 vCPU-minutes.", "Of these, the runs added for the analysis of the Fermi level (methods run: r²SCAN) used 6.4 vCPU-minutes.", "A calculation may also rest on runs that weren't added for it."]}}